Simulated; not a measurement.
{"material": "amorphous SiO₂/largely crystalline HfO₂ with an oxide layer of 75% P and 25% Ba", "family": "dipole layers between amorphous silica and largely crystalline hafnia", "design": {"dopant": "P", "codopant": "Ba", "share": 25}, "added_cations_1e14_per_cm2": {"Ba": 1.81, "P": 5.44}, "method": "Learned potentials made this structure. NEP89 quenched the two films, and PET-MAD relaxed them, and then, with every mass set to 25 u, melted the middle of the stack at 5000 K, held it at 3200 K for 4.5 ps, cooled it to 1400 K in 9 ps and then to 100 K, and relaxed it. r²SCAN at 500 eV (PAW, Γ point, dipole correction) then relaxed it for up to 12 steps, towards 0.12 eV/Å. Atoms tagged 0 stayed where the potentials put them, and those tagged 2 moved as one body. The undoped stacks' and crystalline oxides' values were calculated beforehand in the DFT code, with the same PAW files. A threshold shift is the vacuum step of a blank, which is the same stack with a layer of HfO₂, less this stack's. In trials with P alone, no chain of bonds joined the silica to the hafnia in 3 of 16 cells. The shift of such a cell is that of two separate faces with the oxide between them, and not of a bonded gate stack.", "check_against_measurements": "This method missed its check: for six elements, differences between mean shifts were 0.32 V off, where 0.25 was allowed and predicting no change gives 0.44. That supports a large change's direction, and not its size. The other quantities are unchecked. No measured shift was compared for Ba. No measured shift was compared for P.", "limits": "There is no silicon channel, gate metal or fixed charge, and the layer was put at the interface by hand. The potentials have no explicit long-range electrostatics. PET-MAD's energies favour large dipoles more than r²SCAN's do, so it probably exaggerates differences between layers. The slab's free faces can set its gap. The melt's height is fixed by an assumed volume for each oxide, which the added thickness mostly repeats.", "note": "This is one small glass. Its step scatters from glass to glass by 0.6 to 1.2 V, depending on the layer, so only the mean of many is a prediction. A state's shares are as the DFT code divides it among the atoms, and another division would give other shares.", "zero_of_the_shifts": "The blank only adds HfO₂ to HfO₂, which should shift nothing, yet its vacuum step lies 0.26 ± 0.05 V from that of the stack with no layer, for an unknown cause. So the zero of these shifts is unsure by about that much, and those from the blank were mostly more negative than the measured ones.", "threshold_shift_of_all_cells_V": {"mean": -0.817, "standard_error": 0.097, "cells": 127, "mean_from_the_stack_with_no_layer": -0.553}, "r2SCAN": {"vacuum_step_hafnia_less_silica_eV": -1.228, "slab_gap_eV": 3.506, "highest_filled_state_shares": {"O": 0.93, "Si": 0.06, "Hf": 0.0, "P": 0.0, "Ba": 0.01}, "lowest_empty_state_shares": {"O": 0.41, "Si": 0.0, "Hf": 0.58, "P": 0.01, "Ba": 0.0}, "threshold_shift_V": -0.601, "largest_force_left_eV_per_angstrom": 0.171, "dopants": {"Ba": {"effective_coordination_number": 5.28, "oxygen_bond_angstrom": 2.704, "share_of_its_oxygens_on_Si": 0.18, "share_of_its_oxygens_on_Hf": 0.27}, "P": {"effective_coordination_number": 3.87, "oxygen_bond_angstrom": 1.539, "share_of_its_oxygens_on_Si": 0.12, "share_of_its_oxygens_on_Hf": 0.62}}, "Si_O_Si_bridges": 46, "oxygens_on_one_Si": 4, "O_O_bonds": 0}, "structure_from_the_learned_potentials": {"cell_angstrom": [10.5, 10.5, 30.0], "elements": "O O Si O O Si O O O O Si Si O Si O O Si Si Si O Si O O O Si Si O O O O Si Si O O O O Si O O O O O Si O Si Si O Si O O O O Si O O O O O O O O Si O Si Si Si O O Si O O O O O Hf O O O O O O Hf Hf Hf Hf O Hf Hf O O O O O O O Hf O Hf O O O O O O Hf O Hf Hf O O Hf O Hf O O O O O Hf Hf Hf O O Hf O O O Hf O O O Hf Hf O O Hf O O O O Hf Hf O O O P O O P O O O O O P O O O Ba P O O O O Ba O O P P", "tags": "1001110011011110011100101001010001101000000101000011000101100111111101012112212121111221111122222121122112221122212211111111222211122122121122221111111111111111111111111", "positions_angstrom": [[9.215, 6.235, 9.668], [4.109, 6.675, 7.303], [1.584, 4.051, 7.826], [8.989, 10.362, 12.198], [8.819, 7.897, 11.567], [1.046, 5.028, 10.905], [2.352, 7.379, 5.549], [8.678, 5.124, 7.443], [3.632, 1.908, 10.203], [8.655, 3.561, 9.501], [1.629, 8.667, 6.27], [9.959, 7.408, 10.515], [0.057, 1.759, 13.141], [1.533, 9.069, 9.388], [6.499, 9.265, 11.92], [1.655, 8.47, 7.896], [7.398, 9.168, 8.359], [2.5, 8.998, 12.155], [8.048, 9.327, 11.401], [4.331, 3.322, 12.42], [3.836, 0.393, 6.128], [2.869, 3.189, 7.358], [2.758, 7.681, 13.11], [0.127, 3.354, 7.662], [3.775, 4.83, 12.269], [7.943, 5.652, 6.079], [7.91, 9.407, 5.259], [10.495, 8.76, 9.794], [6.96, 10.434, 7.439], [2.47, 8.511, 10.604], [5.672, 6.67, 7.722], [6.789, 10.482, 5.818], [5.194, 10.15, 5.578], [2.018, 0.115, 9.318], [3.851, 9.868, 12.397], [5.534, 3.272, 6.484], [10.368, 0.226, 13.04], [0.074, 8.82, 5.782], [6.182, 8.06, 8.418], [6.534, 6.389, 6.391], [7.602, 4.289, 5.207], [2.514, 9.981, 5.876], [3.943, 3.288, 6.128], [4.704, 10.077, 9.97], [9.007, 8.393, 5.985], [5.2, 10.152, 11.536], [3.984, 0.674, 7.733], [2.973, 6.073, 6.297], [8.116, 2.613, 7.109], [3.692, 1.853, 5.374], [0.789, 6.639, 11.027], [1.548, 4.472, 9.445], [9.042, 3.619, 7.957], [3.614, 4.779, 5.474], [7.008, 1.477, 5.174], [4.684, 5.549, 11.106], [8.846, 6.849, 5.432], [2.222, 4.727, 11.939], [7.321, 5.169, 11.061], [8.65, 8.45, 7.583], [5.913, 5.393, 8.691], [3.587, 0.572, 9.283], [10.071, 4.464, 11.387], [8.795, 4.861, 10.454], [4.836, 2.42, 11.172], [5.922, 4.912, 10.245], [1.129, 9.763, 12.54], [5.76, 3.31, 10.199], [7.038, 2.917, 5.943], [7.858, 9.671, 9.812], [1.665, 5.462, 7.048], [5.653, 1.188, 11.807], [0.477, 5.942, 24.82], [6.844, 5.865, 20.921], [2.684, 4.043, 20.687], [8.117, 7.684, 22.811], [5.397, 0.688, 23.006], [3.854, 0.307, 18.959], [8.161, 2.432, 24.766], [4.108, 7.665, 19.181], [0.472, 2.442, 24.825], [1.861, 7.928, 16.677], [2.668, 7.714, 20.671], [0.38, 5.796, 19.041], [5.326, 5.92, 19.599], [0.47, 9.445, 24.826], [6.869, 4.183, 24.393], [8.023, 7.595, 20.647], [9.385, 9.488, 21.058], [4.088, 9.416, 21.143], [6.906, 1.353, 19.239], [6.826, 9.468, 20.817], [8.117, 4.181, 22.808], [8.161, 9.428, 24.772], [5.396, 4.188, 23.003], [1.619, 7.694, 24.397], [0.146, 0.69, 23.009], [5.359, 9.268, 19.488], [2.867, 7.699, 22.81], [1.503, 2.404, 20.693], [6.495, 9.941, 17.771], [8.117, 0.68, 22.813], [5.396, 7.691, 23.005], [9.525, 4.438, 19.113], [3.46, 3.749, 17.53], [0.144, 7.693, 23.01], [4.281, 2.439, 23.292], [6.868, 7.684, 24.396], [2.964, 1.801, 17.166], [7.348, 4.767, 16.323], [1.617, 0.693, 24.4], [8.166, 5.928, 24.766], [9.532, 2.437, 23.295], [5.189, 5.534, 17.438], [5.72, 2.436, 24.82], [2.912, 9.444, 24.771], [4.248, 4.156, 19.391], [3.968, 2.332, 21.224], [8.241, 4.32, 20.552], [0.07, 9.303, 19.228], [2.631, 0.83, 20.77], [1.496, 9.444, 20.736], [1.521, 7.84, 18.741], [8.116, 0.597, 20.741], [2.868, 4.191, 22.807], [2.918, 5.943, 24.761], [2.915, 2.446, 24.769], [9.534, 5.937, 23.294], [0.47, 5.151, 14.579], [9.493, 7.575, 19.201], [4.044, 6.024, 21.184], [9.53, 9.44, 23.298], [6.866, 0.683, 24.398], [8.872, 2.429, 21.114], [5.724, 5.937, 24.817], [4.284, 5.94, 23.289], [9.321, 5.956, 21.192], [0.146, 4.188, 23.009], [1.911, 4.404, 18.74], [1.541, 5.978, 20.708], [1.622, 4.19, 24.395], [4.28, 9.44, 23.296], [5.719, 9.436, 24.824], [2.867, 0.697, 22.814], [8.767, 8.268, 15.486], [2.768, 0.448, 17.825], [0.101, 9.221, 16.974], [2.892, 9.762, 16.875], [10.077, 8.958, 15.495], [3.359, 7.228, 15.521], [8.815, 0.018, 18.774], [0.793, 8.148, 14.99], [5.2, 7.779, 13.964], [0.31, 3.635, 16.59], [3.867, 7.137, 14.063], [7.896, 1.354, 16.784], [2.552, 4.616, 16.002], [6.589, 7.594, 19.119], [9.114, 2.953, 14.844], [0.983, 4.804, 15.926], [0.822, 6.104, 16.947], [10.039, 10.26, 14.657], [1.46, 0.424, 18.64], [5.444, 3.162, 17.04], [6.537, 7.575, 16.163], [6.838, 4.408, 18.829], [3.964, 5.617, 13.69], [7.509, 0.606, 17.99], [6.318, 4.387, 17.336]]}, "structure_after_r2SCAN": {"cell_angstrom": [10.5, 10.5, 30.0], "elements": "O O Si O O Si O O O O Si Si O Si O O Si Si Si O Si O O O Si Si O O O O Si Si O O O O Si O O O O O Si O Si Si O Si O O O O Si O O O O O O O O Si O Si Si Si O O Si O O O O O Hf O O O O O O Hf Hf Hf Hf O Hf Hf O O O O O O O Hf O Hf O O O O O O Hf O Hf Hf O O Hf O Hf O O O O O Hf Hf Hf O O Hf O O O Hf O O O Hf Hf O O Hf O O O O Hf Hf O O O P O O P O O O O O P O O O Ba P O O O O Ba O O P P", "tags": "1001110011011110011100101001010001101000000101000011000101100111111101012112212121111221111122222121122112221122212211111111222211122122121122221111111111111111111111111", "positions_angstrom": [[9.222, 6.203, 9.675], [4.109, 6.675, 7.303], [1.584, 4.051, 7.826], [8.991, 10.329, 12.149], [8.825, 7.846, 11.569], [1.049, 4.964, 10.91], [2.352, 7.379, 5.549], [8.678, 5.124, 7.443], [3.657, 1.873, 10.186], [8.619, 3.552, 9.487], [1.629, 8.667, 6.27], [9.977, 7.357, 10.536], [0.092, 1.694, 13.045], [1.55, 9.025, 9.399], [6.494, 9.177, 11.904], [1.655, 8.47, 7.896], [7.398, 9.168, 8.359], [2.529, 8.895, 12.124], [8.047, 9.264, 11.396], [4.372, 3.25, 12.399], [3.836, 0.393, 6.128], [2.869, 3.189, 7.358], [2.744, 7.566, 13.067], [0.127, 3.354, 7.662], [3.778, 4.742, 12.241], [7.943, 5.652, 6.079], [7.91, 9.407, 5.259], [10.521, 8.708, 9.82], [6.96, 10.434, 7.439], [2.514, 8.412, 10.568], [5.672, 6.67, 7.722], [6.789, 10.482, 5.818], [5.194, 10.15, 5.578], [2.033, 0.072, 9.357], [3.875, 9.764, 12.386], [5.534, 3.272, 6.484], [10.418, 0.165, 12.942], [0.074, 8.82, 5.782], [6.182, 8.06, 8.418], [6.534, 6.389, 6.391], [7.602, 4.289, 5.207], [2.514, 9.981, 5.876], [3.943, 3.288, 6.128], [4.712, 10.033, 9.954], [9.007, 8.393, 5.985], [5.207, 10.078, 11.519], [3.984, 0.674, 7.733], [2.973, 6.073, 6.297], [8.116, 2.613, 7.109], [3.692, 1.853, 5.374], [0.792, 6.575, 11.061], [1.575, 4.458, 9.442], [9.042, 3.619, 7.957], [3.614, 4.779, 5.474], [7.008, 1.477, 5.174], [4.661, 5.474, 11.071], [8.846, 6.849, 5.432], [2.218, 4.636, 11.952], [7.316, 5.139, 11.064], [8.65, 8.45, 7.583], [5.913, 5.393, 8.691], [3.595, 0.532, 9.281], [10.077, 4.387, 11.344], [8.795, 4.831, 10.458], [4.871, 2.362, 11.142], [5.929, 4.872, 10.228], [1.158, 9.675, 12.467], [5.801, 3.263, 10.185], [7.038, 2.917, 5.943], [7.859, 9.642, 9.816], [1.665, 5.462, 7.048], [5.674, 1.118, 11.782], [-0.172, 5.367, 24.382], [6.2, 5.278, 20.467], [2.051, 3.5, 20.244], [7.469, 7.108, 22.373], [4.748, 0.113, 22.568], [3.211, -0.24, 18.506], [7.513, 1.856, 24.328], [3.46, 7.094, 18.741], [-0.177, 1.867, 24.387], [1.207, 7.374, 16.339], [2.033, 7.163, 20.249], [-0.319, 5.266, 18.71], [4.68, 5.345, 19.133], [-0.179, 8.87, 24.388], [6.221, 3.608, 23.955], [7.361, 7.021, 20.218], [8.725, 8.926, 20.636], [3.454, 8.847, 20.693], [6.248, 0.802, 18.814], [6.164, 8.888, 20.365], [7.469, 3.606, 22.37], [7.513, 8.853, 24.334], [4.748, 3.613, 22.565], [0.971, 7.118, 23.959], [-0.502, 0.115, 22.571], [4.709, 8.696, 19.008], [2.218, 7.124, 22.372], [0.88, 1.868, 20.263], [5.922, 9.362, 17.354], [7.468, 0.105, 22.375], [4.748, 7.116, 22.567], [8.848, 3.88, 18.656], [2.724, 3.253, 17.042], [-0.504, 7.118, 22.572], [3.633, 1.863, 22.854], [6.219, 7.108, 23.958], [2.242, 1.305, 16.785], [6.735, 4.097, 15.907], [0.969, 0.118, 23.962], [7.518, 5.352, 24.328], [8.884, 1.862, 22.857], [4.61, 5.014, 16.971], [5.072, 1.861, 24.382], [2.264, 8.869, 24.333], [3.568, 3.602, 18.89], [3.352, 1.769, 20.774], [7.577, 3.723, 20.086], [-0.573, 8.783, 18.853], [2.002, 0.28, 20.336], [0.853, 8.898, 20.36], [0.857, 7.297, 18.393], [7.431, 0.026, 20.316], [2.219, 3.616, 22.369], [2.269, 5.368, 24.323], [2.266, 1.871, 24.331], [8.886, 5.362, 22.856], [-0.421, 4.735, 14.266], [8.803, 7.047, 18.742], [3.415, 5.442, 20.737], [8.882, 8.865, 22.86], [6.218, 0.108, 23.96], [8.222, 1.851, 20.683], [5.075, 5.361, 24.379], [3.636, 5.364, 22.851], [8.688, 5.381, 20.718], [-0.502, 3.612, 22.571], [1.232, 3.909, 18.313], [0.901, 5.423, 20.332], [0.974, 3.615, 23.957], [3.632, 8.865, 22.858], [5.071, 8.861, 24.386], [2.219, 0.122, 22.376], [8.257, 8.401, 14.729], [2.088, -0.069, 17.412], [-0.557, 8.687, 16.629], [2.16, 9.265, 16.452], [9.655, 8.753, 15.07], [2.861, 6.794, 15.428], [8.188, -0.502, 18.363], [0.255, 7.764, 14.604], [4.959, 7.707, 14.389], [-0.361, 3.114, 16.195], [3.698, 6.971, 14.153], [7.26, 0.843, 16.384], [1.798, 4.221, 15.549], [5.957, 7.016, 18.683], [8.481, 2.388, 14.444], [0.218, 4.338, 15.545], [0.041, 5.622, 16.594], [10.047, 10.156, 14.534], [0.807, -0.104, 18.278], [4.709, 2.623, 16.564], [6.758, 6.873, 16.049], [6.16, 3.796, 18.381], [4.008, 5.517, 13.654], [6.879, 0.067, 17.572], [5.639, 3.793, 16.883]]}, "run_times": ["melt and quench of 2 cells with the learned potential PET-MAD, 64 runs (169 atoms): 2,009 to 7,471 s each on 4 vCPUs (AMD EPYC, Intel Xeon).", "r²SCAN relaxation, 128 runs (169 atoms): 152 to 1,384 s each on 16 vCPUs (AMD EPYC, Intel Xeon).", "HSE06 single point, 4 runs (169 atoms): 619 to 763 s each on 16 vCPUs (AMD EPYC)."]}